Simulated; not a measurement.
{"formula": "Tl2SnGeI6", "space_group": "P4mm", "property": "electric field gradients and quadrupole couplings", "method": {"name": "r²SCAN+rVV10", "program": "dft", "known_error": "In our tests on 74 crystals, 83 quadrupole couplings of various elements lay typically 10% from the measured ones, and within 25% four times in five, though small ones can be far off."}, "notes": ["The gradients are for atoms at rest. Vzz is the tensor's principal value of largest size. A coupling is the size of eQVzz/h, for the isotope's tabulated quadrupole moment Q (Stone, IAEA, INDC(NDS)-0833, 2021). A site's number counts its element's sites in the structure's order.", "Spin–orbit coupling is left out, which can move the gradients at and beside Tl, Sn and I. In our tests it moved some heavy elements' by next to nothing, and Bi's in Bi₂Se₃ by over half.", "We haven't compared a gradient at Tl with measurement, so the known error doesn't cover it.", "The remaining notes are on the crystal's structure and ground state.", "The ground state's two gaps alone don't show whether spin–orbit coupling has inverted the bands.", "Without spin–orbit coupling, the gap in r²SCAN+rVV10 of a halide of Tl or Pb is typically about 10% too narrow.", "With spin–orbit coupling a gap in r²SCAN+rVV10 is usually too narrow, unless the bands are inverted, so it needn't be nearer the real one than the gap without."], "values": {"sites": {"Tl": {"Vzz_1e21_V_per_m2": 2.59, "asymmetry": 0.24}, "Sn": {"Vzz_1e21_V_per_m2": -3.34, "asymmetry": 0.0}, "Ge": {"Vzz_1e21_V_per_m2": -5.29, "asymmetry": 0.0, "isotope": "73Ge", "quadrupole_coupling_size_MHz": 25.1, "highest_NQR_line_MHz": 4.18}, "I1": {"Vzz_1e21_V_per_m2": 41.0, "asymmetry": 0.0, "Vzz_axis": "along c (towards a neighbouring Sn)", "isotope": "127I", "quadrupole_coupling_size_MHz": 682, "highest_NQR_line_MHz": 205}, "I2": {"Vzz_1e21_V_per_m2": 51.2, "asymmetry": 0.0, "Vzz_axis": "along c (towards a neighbouring Ge)", "isotope": "127I", "quadrupole_coupling_size_MHz": 852, "highest_NQR_line_MHz": 256}, "I3": {"Vzz_1e21_V_per_m2": 35.0, "asymmetry": 0.29, "Vzz_axis": "at right angles to c (along its bonds to Ge and Sn)", "isotope": "127I", "quadrupole_coupling_size_MHz": 582, "highest_NQR_line_MHz": 172}}}, "structure": {"cell": {"a": 8.447, "c": 6.153}, "sites": [["Tl", "2c", 0.5, 0, 0], ["Sn", "1a", 0, 0, 0.3587], ["Ge", "1b", 0.5, 0.5, 0.3787], ["I", "1a", 0, 0, 0.8361], ["I", "1b", 0.5, 0.5, 0.8148], ["I", "4d", 0.2562, 0.2562, 0.3125]], "relaxed_in": "r²SCAN+rVV10", "starting_structure": "a calculated one from the Alexandria database"}, "ground_state": {"method": "r²SCAN+rVV10", "program": "dft", "energy_above_hull_meV_per_atom": 90, "magnetic_order": "none"}, "notes_on_the_results": {"notes": ["By Löwdin's projections, I1's p orbital along the axis of Vzz holds 1.53 electrons, and the two across it 1.89 each on average; I2's p orbital along the axis of Vzz holds 1.46 electrons, and the two across it 1.89 each on average; I3's p orbital along the axis of Vzz holds 1.54 electrons, and the two across it 1.83 each on average. These counts move charge from anions to cations, so they compare only between sites with like neighbours, and to about 0.03 electron. In our tests such counts followed large changes of a gradient, but not always those of about 10%."]}, "run_times": {"this_property": ["r²SCAN+rVV10 single point with electric field gradients (10 atoms, 96 k-points): 46 s on 4 vCPUs (Intel Xeon).", "r²SCAN+rVV10 single point (10 atoms, 96 k-points): 63 s on 4 vCPUs (Intel Xeon).", "Together these used 7.3 vCPU-minutes."]}}